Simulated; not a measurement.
{"formula": "GeNb2O6", "space_group": "C2/c", "property": "relaxed structure and formation energy", "method": {"name": "r²SCAN", "program": "dft", "known_error": "On oxides and halides in our tests, it missed measured formation enthalpies by 0.07 eV per atom and volumes by 1% on average. Its competing phases and elements may have used any of our builds. Put on one zero, their energies agreed within 0.13 meV per atom in nine of ten, but about one magnetic run in fifty ended in another state."}, "notes": ["A learned potential took the relaxation's first steps, and DFT finished it. No distortion of lower symmetry was looked for, except any that an order of spins or orbitals brings, so the crystal may be unstable against one.", "The hull is built from a list of measured and predicted phases of these elements, in the same method. Most of those were relaxed by a learned potential and then loosely by DFT, which in a few left the potential's cell as it was.", "In our tests the cohesive energies of 22 transition metals missed by 0.4 eV per atom on average, and a compound carries its elements' errors in proportion.", "A label such as O1 counts that element's sites, in the structure's order.", "The gap in r²SCAN is typically 20 to 30% too narrow, by our tests."], "values": {"formation_energy_eV_per_atom": -2.527, "energy_above_hull_meV_per_atom": 23, "cohesive_energy_eV_per_atom": 6.28, "band_gap_eV": 2.11, "gap_is_direct": false, "least_direct_gap_eV": 2.17, "density_g_per_cm3": 5.17, "volume_Å3_per_atom": 12.66, "magnetic_order": "none", "dimensions_of_bonding": 3, "is_polar": false, "nearest_neighbours_Å": {"Nb–O": 1.83, "Ge–O": 1.92}, "neighbours": {"Ge": "4 O (2 at 1.92 and 2 at 2.31 Å, the nearest two 96° apart) [GeO₄, all to one side, with angles of 78, 86, 96 and 155°]", "Nb": "6 O at 1.83 to 2.20 Å [NbO₆ octahedron, uneven bonds, angles 77 to 101°]", "O1": "1 Nb at 1.90 Å and 2 Ge at 1.92 and 2.31 Å", "O2": "2 Nb at 1.83 and 2.04 Å (151° apart)", "O3": "3 Nb (1 at 1.96, 1 at 2.14 and 1 at 2.20 Å)"}, "shortest_distances_of_other_pairs_Å": {"Ge–Ge": 3.3, "Nb–Nb": 3.4, "Ge–Nb": 3.54}, "lowest_mixture_of_other_formulas": [{"formula": "Nb2O5", "space_group": "C2/c", "share_of_atoms": 0.778, "formation_energy_eV_per_atom": -2.889, "structure_is_from": "the Materials Project"}, {"formula": "GeO2", "space_group": "P4_2/mnm", "share_of_atoms": 0.167, "formation_energy_eV_per_atom": -1.818, "structure_is_from": "the Materials Project"}, {"formula": "Ge", "share_of_atoms": 0.056}], "energy_above_that_mixture_meV_per_atom": 23}, "structure": {"cell": {"a": 16.8, "b": 4.887, "c": 5.552, "beta": 90.51}, "sites": [["Ge", "4e", 0, 0.1832, 0.25], ["Nb", "8f", 0.1682, 0.2432, 0.6785], ["O", "8f", 0.0685, 0.0801, 0.6006], ["O", "8f", 0.142, 0.4567, 0.9356], ["O", "8f", 0.2183, 0.0633, 0.3496]], "relaxed_in": "r²SCAN", "before_relaxation": {"source": "a calculated one from the Open Quantum Materials Database", "space_group": "C2/c", "cell": {"a": 16.853, "b": 4.903, "c": 5.571, "beta": 90.79}, "sites": [["Ge", "4e", 0, 0.1913, 0.25], ["Nb", "8f", 0.1675, 0.242, 0.6773], ["O", "8f", 0.068, 0.0761, 0.5926], ["O", "8f", 0.1388, 0.4583, 0.9345], ["O", "8f", 0.219, 0.0639, 0.35]]}}, "notes_on_the_results": {"notes": ["Through its 4 O, Ge shares edges with 2 Ge, and corners with 4 Nb. Through its 6 O, Nb shares an edge with 1 Nb, and corners with 2 Ge and 6 Nb (Nb–O–Nb 123 to 151°).", "The formation energy is relative to diamond Ge, bcc Nb and O₂ molecules.", "Another structure of this formula, one built by analogy with a form of SnNb₂O₆, in space group Cc, lies 6 meV per atom below the crystal. That structure has a formation energy of −2.533 eV per atom and 12.7 Å³ per atom, and is listed with 18 atoms in its primitive cell. On its own mesh of k-points, that structure's gap is 2.1 eV in r²SCAN.", "The relaxed crystal is itself among the listed phases, one built by analogy with a form of SnNb₂O₆.", "No moments survive from a start with parallel spins.", "The band gap is indirect, from the zone-boundary point k = (1, 0, 0) to a point near k = (0.98, 0.27, 0.16). The least direct gap lies at a point near k = (0.96, 0.24, 0.09). Here k is in the reciprocal axes of the conventional cell."]}, "run_times": {"relaxation_and_ground_state": ["The learned potential PET-MAD, first guess at the structure, which DFT may not use (18 atoms): 11 s on 4 vCPUs (Intel Xeon).", "r²SCAN single point (18 atoms, 36 k-points, spin-polarised): 9 s on 4 vCPUs (AMD EPYC).", "r²SCAN single point (18 atoms, 192 k-points): 8 s on 16 vCPUs (AMD EPYC).", "r²SCAN relaxation (18 atoms, 36 k-points, 6 steps): 7 s on 16 vCPUs (AMD EPYC).", "r²SCAN single point with band energies (18 atoms, 36 k-points, bands at 94 k-points): 9 s on 16 vCPUs (AMD EPYC).", "r²SCAN single point with band energies (18 atoms, 36 k-points, bands at 29 k-points): 8 s on 4 vCPUs (AMD EPYC).", "Together these used 8.3 vCPU-minutes."]}}